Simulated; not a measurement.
{"material": "amorphous SiO₂/largely crystalline HfO₂ with an oxide layer of 75% Dy and 25% Sm", "family": "dipole layers between amorphous silica and largely crystalline hafnia", "design": {"dopant": "Dy", "codopant": "Sm", "share": 25}, "added_cations_1e14_per_cm2": {"Dy": 5.44, "Sm": 1.81}, "method": "Learned potentials made this structure. NEP89 quenched the two films, and PET-MAD relaxed them, and then, with every mass set to 25 u, melted the middle of the stack at 5000 K, held it at 3200 K for 4.5 ps, cooled it to 1400 K in 9 ps and then to 100 K, and relaxed it. r²SCAN in our DFT code at 500 eV (PAW, Γ point, dipole correction) then relaxed it for up to 12 steps, towards 0.12 eV/Å. Atoms tagged 0 stayed where the potentials put them, and those tagged 2 moved as one body. The undoped stacks' and crystalline oxides' values were calculated beforehand in our DFT code, with the same PAW files. A threshold shift is the vacuum step of a blank, which is the same stack with a layer of HfO₂, less this stack's. The learned potential is poor for open 4f shells, so it melted Y in place of Dy, and only the DFT relaxation tells the two apart. There Dy is trivalent, with its 4f electrons held in the core, so their levels are left out of the gap. The learned potential is poor for open 4f shells, so it melted Y in place of Sm, and only the DFT relaxation tells the two apart. There Sm is trivalent, with its 4f electrons held in the core, so their levels are left out of the gap.", "check_against_measurements": "This method missed its check: for six elements, differences between mean shifts were 0.32 V off, where 0.25 was allowed and predicting no change gives 0.44. That supports a large change's direction, and not its size. The other quantities are unchecked. Measured with Dy alone, in other stacks: about −0.25 V from a 1 nm cap, of which an unknown share reached the interface (Van Elshocht et al., Journal of Vacuum Science and Technology B 27, 209, 2009). No measured shift was compared for Sm.", "limits": "There is no silicon channel, gate metal or fixed charge, and the layer was put at the interface by hand. The potentials have no explicit long-range electrostatics. PET-MAD's energies favour large dipoles more than r²SCAN's do, so it probably exaggerates differences between layers. The slab's free faces can set its gap. The melt's height is fixed by an assumed volume for each oxide, which the added thickness mostly repeats.", "note": "This is one small glass. Its step scatters from glass to glass by 0.6 to 1.2 V, depending on the layer, so only the mean of many is a prediction. A state's shares are as our DFT code divides it among the atoms, and another division would give other shares.", "caution": "Some of these results are doubtful; see the notes after them.", "zero_of_the_shifts": "The blank only adds HfO₂ to HfO₂, which should shift nothing, yet its vacuum step lies 0.26 ± 0.05 V from that of the stack with no layer, for an unknown cause. So the zero of these shifts is unsure by about that much, and those from the blank were mostly more negative than the measured ones.", "threshold_shift_of_all_cells_V": {"mean": -0.396, "standard_error": 0.062, "cells": 128, "mean_from_the_stack_with_no_layer": -0.131}, "r2SCAN": {"vacuum_step_hafnia_less_silica_eV": -1.902, "slab_gap_eV": 3.969, "highest_filled_state_shares": {"O": 0.96, "Si": 0.02, "Hf": 0.01, "Dy": 0.01, "Sm": 0.01}, "lowest_empty_state_shares": {"O": 0.41, "Si": 0.0, "Hf": 0.57, "Dy": 0.01, "Sm": 0.0}, "threshold_shift_V": 0.986, "largest_force_left_eV_per_angstrom": 0.04, "dopants": {"Dy": {"effective_coordination_number": 5.43, "oxygen_bond_angstrom": 2.289, "share_of_its_oxygens_on_Si": 0.28, "share_of_its_oxygens_on_Hf": 0.78}, "Sm": {"effective_coordination_number": 6.15, "oxygen_bond_angstrom": 2.332, "share_of_its_oxygens_on_Si": 0.7, "share_of_its_oxygens_on_Hf": 0.2}}, "Si_O_Si_bridges": 42, "oxygens_on_one_Si": 12, "O_O_bonds": 0}, "structure_from_the_learned_potentials": {"cell_angstrom": [10.5, 10.5, 29.0], "elements": "O O O O O O O O O O Si O O Si O Si O Si Si Si O O Si O Si Si O O O O O O O O O Si Si Si Si O O O O Si Si Si Si O O O O O O Si O Si Si Si O Si Si O O O Si O O O O O O O O O Hf O O Hf O O O O Hf Hf O Hf Hf O O O O O O O Hf Hf Hf O O O Hf O O O O Hf O O O O O Hf Hf O O O O Hf O O O Hf Hf O O Hf Hf O O O Hf O Hf O O Hf Hf O Hf O Hf O O O O O Dy Dy Sm O Dy O O O O Dy O Sm O Dy O O Dy O", "tags": "11111101011001100110110011000111111010000000110010101101010001010100000021221212222211112112111112211221111222121222221121212211222221111121221111111111111111111111", "positions_angstrom": [[1.884, 8.595, 13.181], [3.517, 3.918, 12.082], [9.521, 9.688, 10.888], [0.749, 0.936, 10.355], [9.691, 3.372, 9.786], [3.901, 9.4, 14.627], [4.453, 9.65, 6.771], [7.826, 0.34, 12.431], [8.537, 1.467, 6.322], [9.631, 5.741, 11.13], [3.338, 5.447, 11.786], [7.376, 3.233, 5.01], [0.946, 4.693, 7.011], [10.328, 3.397, 13.111], [5.842, 0.291, 10.701], [6.876, 3.673, 8.933], [5.668, 2.308, 6.534], [6.406, 0.949, 12.086], [0.555, 2.574, 10.216], [7.638, 4.477, 6.05], [7.509, 4.683, 9.998], [6.994, 2.106, 9.359], [7.037, 1.801, 5.795], [3.736, 7.984, 8.83], [0.277, 0.961, 14.704], [10.312, 10.293, 9.612], [4.227, 7.091, 6.423], [0.634, 2.072, 6.603], [2.06, 8.692, 6.905], [5.96, 8.344, 13.266], [0.733, 3.116, 11.766], [3.769, 5.836, 10.26], [5.464, 0.44, 13.349], [9.972, 0.753, 16.088], [1.576, 10.426, 15.063], [10.15, 5.696, 7.035], [5.814, 7.037, 12.332], [1.544, 3.213, 7.341], [5.978, 0.838, 9.182], [6.539, 0.26, 5.418], [0.088, 8.867, 8.737], [5.784, 6.479, 8.4], [7.687, 3.846, 7.548], [4.573, 2.698, 7.66], [5.526, 9.562, 14.201], [4.743, 6.935, 9.57], [0.469, 8.68, 7.155], [9.09, 5.178, 5.91], [5.653, 7.524, 10.789], [5.279, 3.87, 8.575], [6.394, 9.714, 15.524], [10.352, 9.984, 6.379], [10.287, 4.871, 13.793], [9.143, 9.912, 12.474], [9.738, 0.863, 8.51], [2.494, 9.954, 13.711], [5.798, 6.813, 6.793], [9.149, 4.918, 9.888], [4.536, 1.378, 8.616], [9.944, 0.983, 6.909], [3.575, 8.362, 7.241], [6.923, 5.915, 12.591], [6.461, 5.6, 5.964], [3.282, 2.165, 15.553], [6.073, 9.755, 6.634], [6.15, 2.53, 12.285], [9.519, 5.755, 8.528], [6.605, 8.215, 6.482], [3.15, 3.108, 7.0], [6.627, 10.364, 8.05], [1.504, 2.949, 8.928], [10.481, 7.232, 6.638], [4.753, 1.302, 22.173], [7.41, 7.878, 19.144], [1.25, 8.023, 23.563], [1.248, 9.277, 21.98], [5.377, 3.977, 14.447], [6.499, 5.439, 22.462], [2.739, 7.972, 19.276], [1.253, 6.552, 22.175], [6.499, 4.064, 23.933], [8.246, 9.279, 21.98], [10.0, 5.44, 22.463], [4.752, 2.772, 23.564], [2.814, 0.705, 12.845], [2.722, 6.422, 17.786], [8.03, 3.866, 19.785], [1.411, 2.047, 18.119], [8.25, 6.555, 22.172], [9.471, 2.623, 19.151], [3.503, 2.803, 19.717], [1.253, 4.026, 21.983], [8.499, 10.174, 18.011], [6.431, 10.42, 20.317], [4.803, 1.256, 19.791], [1.356, 9.243, 19.884], [10.188, 1.024, 18.133], [3.002, 1.624, 23.99], [3.0, 4.065, 23.941], [9.055, 8.488, 13.161], [9.287, 6.633, 18.845], [9.995, 1.626, 23.99], [3.002, 6.876, 23.99], [4.309, 1.082, 17.913], [0.447, 6.964, 14.936], [6.939, 8.488, 17.032], [9.844, 5.195, 20.266], [6.5, 9.316, 23.938], [8.25, 1.307, 22.164], [4.75, 6.554, 22.171], [10.107, 0.182, 20.213], [9.998, 0.189, 22.463], [4.757, 4.484, 19.708], [6.499, 6.873, 23.99], [10.0, 6.875, 23.989], [4.756, 9.278, 21.978], [4.747, 4.027, 21.982], [3.0, 0.19, 22.463], [1.096, 9.899, 17.992], [2.165, 4.494, 17.867], [1.249, 1.302, 22.18], [3.215, 2.776, 17.351], [4.752, 8.023, 23.562], [2.408, 7.978, 16.46], [3.0, 9.316, 23.932], [8.25, 2.773, 23.559], [5.621, 5.045, 16.131], [8.28, 4.992, 18.123], [8.25, 4.031, 21.977], [6.505, 1.622, 23.987], [8.249, 8.024, 23.564], [9.998, 4.067, 23.934], [6.502, 0.187, 22.462], [2.963, 5.263, 20.393], [4.604, 6.238, 18.62], [7.116, 4.098, 13.347], [8.311, 9.547, 19.865], [5.152, 8.982, 17.954], [1.25, 2.775, 23.567], [8.828, 7.52, 16.852], [3.001, 5.437, 22.467], [9.995, 9.317, 23.935], [7.642, 4.68, 15.233], [6.518, 5.331, 20.382], [0.54, 2.508, 14.344], [3.076, 0.022, 20.336], [1.26, 3.745, 19.734], [3.993, 2.43, 13.48], [10.466, 6.891, 12.655], [8.766, 3.032, 12.935], [4.972, 8.014, 19.857], [3.68, 5.715, 15.999], [10.018, 8.2, 19.904], [1.976, 6.043, 12.387], [6.258, 2.757, 19.814], [3.41, 9.877, 16.913], [6.216, 6.924, 16.205], [2.711, 6.913, 14.414], [5.004, 3.852, 17.652], [9.552, 5.476, 15.844], [0.493, 6.542, 17.806], [10.195, 0.301, 13.354], [0.206, 8.59, 16.302], [4.368, 6.384, 12.784]]}, "structure_after_r2SCAN": {"cell_angstrom": [10.5, 10.5, 29.0], "elements": "O O O O O O O O O O Si O O Si O Si O Si Si Si O O Si O Si Si O O O O O O O O O Si Si Si Si O O O O Si Si Si Si O O O O O O Si O Si Si Si O Si Si O O O Si O O O O O O O O O Hf O O Hf O O O O Hf Hf O Hf Hf O O O O O O O Hf Hf Hf O O O Hf O O O O Hf O O O O O Hf Hf O O O O Hf O O O Hf Hf O O Hf Hf O O O Hf O Hf O O Hf Hf O Hf O Hf O O O O O Dy Dy Sm O Dy O O O O Dy O Sm O Dy O O Dy O", "tags": "11111101011001100110110011000111111010000000110010101101010001010100000021221212222211112112111112211221111222121222221121212211222221111121221111111111111111111111", "positions_angstrom": [[1.899, 8.62, 12.757], [3.682, 3.832, 12.018], [9.626, 9.592, 10.913], [0.738, 0.932, 10.357], [9.679, 3.33, 9.778], [3.927, 9.243, 14.2], [4.453, 9.65, 6.771], [7.932, 0.359, 12.329], [8.537, 1.467, 6.322], [9.675, 5.666, 11.117], [3.464, 5.358, 11.735], [7.376, 3.233, 5.01], [0.946, 4.693, 7.011], [10.48, 3.429, 13.087], [5.876, 0.251, 10.681], [6.876, 3.673, 8.933], [5.668, 2.308, 6.534], [6.511, 0.953, 12.005], [0.565, 2.57, 10.203], [7.638, 4.477, 6.05], [7.521, 4.673, 9.997], [6.992, 2.106, 9.369], [7.037, 1.801, 5.795], [3.736, 7.984, 8.83], [0.47, 0.984, 14.567], [10.323, 10.283, 9.609], [4.227, 7.091, 6.423], [0.634, 2.072, 6.603], [2.06, 8.692, 6.905], [6.192, 8.281, 13.177], [0.824, 3.158, 11.712], [3.821, 5.799, 10.213], [5.586, 0.41, 13.264], [10.208, 0.753, 15.972], [1.683, 10.329, 14.774], [10.15, 5.696, 7.035], [5.966, 6.977, 12.234], [1.544, 3.213, 7.341], [5.978, 0.838, 9.182], [6.539, 0.26, 5.418], [0.088, 8.867, 8.737], [5.784, 6.479, 8.4], [7.687, 3.846, 7.548], [4.573, 2.698, 7.66], [5.565, 9.482, 13.998], [4.753, 6.938, 9.55], [0.469, 8.68, 7.155], [9.09, 5.178, 5.91], [5.71, 7.525, 10.734], [5.279, 3.87, 8.575], [6.101, 9.663, 15.498], [10.352, 9.984, 6.379], [10.433, 4.902, 13.756], [9.261, 9.971, 12.476], [9.738, 0.863, 8.51], [2.536, 9.932, 13.357], [5.798, 6.813, 6.793], [9.162, 4.884, 9.868], [4.536, 1.378, 8.616], [9.944, 0.983, 6.909], [3.575, 8.362, 7.241], [7.104, 5.894, 12.504], [6.461, 5.6, 5.964], [3.567, 1.734, 15.551], [6.073, 9.755, 6.634], [6.268, 2.523, 12.237], [9.519, 5.755, 8.528], [6.605, 8.215, 6.482], [3.15, 3.108, 7.0], [6.627, 10.364, 8.05], [1.504, 2.949, 8.928], [10.481, 7.232, 6.638], [4.992, 1.249, 22.036], [7.646, 7.855, 18.991], [1.49, 7.97, 23.425], [1.488, 9.224, 21.842], [5.532, 3.921, 14.42], [6.739, 5.385, 22.325], [2.954, 7.863, 19.245], [1.492, 6.498, 22.037], [6.738, 4.011, 23.795], [8.486, 9.226, 21.842], [10.24, 5.387, 22.325], [4.992, 2.718, 23.427], [2.937, 0.742, 12.624], [2.943, 6.423, 17.662], [8.267, 3.856, 19.647], [1.62, 2.045, 18.027], [8.49, 6.501, 22.035], [9.698, 2.613, 19.038], [3.737, 2.748, 19.561], [1.493, 3.972, 21.845], [8.673, 10.183, 17.877], [6.688, 10.398, 20.2], [5.064, 1.205, 19.698], [1.637, 9.228, 19.738], [10.401, 1.01, 18.031], [3.242, 1.571, 23.853], [3.24, 4.012, 23.803], [9.2, 8.645, 13.342], [9.534, 6.629, 18.708], [10.235, 1.572, 23.852], [3.242, 6.822, 23.853], [4.573, 1.01, 17.844], [0.668, 7.032, 14.836], [7.145, 8.507, 16.946], [10.074, 5.178, 20.126], [6.739, 9.262, 23.8], [8.49, 1.254, 22.026], [4.99, 6.5, 22.034], [10.315, 0.164, 20.091], [10.238, 0.136, 22.326], [4.988, 4.435, 19.555], [6.739, 6.82, 23.852], [10.24, 6.822, 23.851], [4.996, 9.225, 21.84], [4.987, 3.973, 21.844], [3.24, 0.136, 22.325], [1.27, 9.908, 17.907], [2.471, 4.458, 17.732], [1.489, 1.249, 22.042], [3.451, 2.656, 17.275], [4.992, 7.97, 23.425], [2.678, 8.073, 16.41], [3.24, 9.263, 23.794], [8.49, 2.72, 23.421], [5.834, 5.051, 16.064], [8.506, 4.989, 17.982], [8.49, 3.978, 21.839], [6.744, 1.569, 23.85], [8.489, 7.97, 23.426], [10.238, 4.013, 23.796], [6.742, 0.133, 22.324], [3.206, 5.212, 20.257], [4.85, 6.184, 18.458], [7.262, 4.08, 13.296], [8.557, 9.516, 19.734], [5.402, 8.966, 17.91], [1.49, 2.722, 23.429], [9.068, 7.569, 16.739], [3.241, 5.384, 22.33], [10.235, 9.263, 23.797], [7.8, 4.728, 15.14], [6.743, 5.307, 20.241], [0.792, 2.544, 14.281], [3.31, -0.021, 20.218], [1.493, 3.748, 19.58], [4.15, 2.367, 13.44], [10.587, 7.003, 12.519], [8.92, 3.015, 12.975], [5.193, 7.937, 19.744], [3.912, 5.742, 15.89], [10.253, 8.183, 19.761], [2.112, 5.942, 12.353], [6.496, 2.732, 19.672], [3.932, 9.938, 16.516], [6.471, 6.937, 16.129], [2.898, 6.969, 14.294], [5.217, 3.779, 17.508], [9.722, 5.556, 15.75], [0.724, 6.492, 17.648], [10.305, 0.488, 13.19], [0.453, 8.668, 16.193], [4.545, 6.293, 12.693]]}, "notes_on_the_results": {"known_limit": "Where our DFT code holds a lanthanide's 4f shell in the core, it uses pslibrary's PAW files with an added f projector. That projector was set by agreement with VASP, so a repeat in VASP isn't wholly independent. "}, "run_times": ["melt and quench of 2 cells with the learned potential PET-MAD, 64 runs (164 atoms): 2,102 to 5,793 s each on 4 vCPUs (AMD EPYC, Intel Xeon).", "r²SCAN relaxation in our DFT code, 128 runs (164 atoms): 162 to 1,256 s each on 16 vCPUs (AMD EPYC, Intel Xeon).", "HSE06 single point in our DFT code, 4 runs (164 atoms): 432 to 1,277 s each on 16 vCPUs (AMD EPYC, Intel Xeon)."]}